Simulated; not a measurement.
{"formula": "C9H21AuBr5P", "space_group": "Cc", "property": "effective masses", "method": {"name": "r²SCAN+rVV10 without spin–orbit coupling or phonons, as the bare bands' conductivity masses, averaged over each edge's carriers at 300 K", "program": "The DFT code and BoltzTraP2 26.3.1"}, "notes": ["A carrier's mass is the harmonic mean over directions.", "The distance to the next band is the least at one k-point, among the states within 0.1 eV of the edge.", "A density-of-states mass gives the effective density of states at 300 K, and can lie under the conductivity mass where a band isn't parabolic.", "Spin–orbit coupling on its heavy atoms can change the masses markedly.", "Values are capped at 50 mₑ. A heavier mass is only rough, and the interpolation's noise can make it far too light.", "Coordinates of k are in the reciprocal axes of the conventional cell."], "caution": "The crystal's structure or ground state is in some doubt; see the notes after the results.", "structure": {"cell": {"a": 8.416, "b": 14.911, "c": 13.922, "beta": 95.46}, "sites": [["Au", "4a", 0.0059, 0.147, 0.0001], ["C", "4a", 0.0056, 0.3405, 0.8601], ["C", "4a", 0.0396, 0.1633, 0.7536], ["C", "4a", 0.1478, 0.2379, 0.4044], ["C", "4a", 0.1731, 0.3796, 0.3086], ["C", "4a", 0.1859, 0.3552, 0.8678], ["C", "4a", 0.2204, 0.1511, 0.7704], ["C", "4a", 0.2342, 0.2841, 0.3264], ["C", "4a", 0.4167, 0.1029, 0.2807], ["C", "4a", 0.4914, 0.2965, 0.1538], ["P", "4a", 0.4515, 0.2784, 0.3517], ["H", "4a", 0.0542, 0.2663, 0.6433], ["H", "4a", 0.0221, 0.2301, 0.3779], ["H", "4a", 0.0441, 0.3767, 0.2904], ["H", "4a", 0.1543, 0.2784, 0.47], ["H", "4a", 0.1957, 0.5795, 0.8734], ["H", "4a", 0.1953, 0.1715, 0.4236], ["H", "4a", 0.2122, 0.2459, 0.2589], ["H", "4a", 0.2107, 0.5764, 0.3927], ["H", "4a", 0.2498, 0.3103, 0.9201], ["H", "4a", 0.225, 0.4127, 0.2491], ["H", "4a", 0.2341, 0.3477, 0.7982], ["H", "4a", 0.255, 0.0998, 0.7201], ["H", "4a", 0.2596, 0.1287, 0.8434], ["H", "4a", 0.2831, 0.2126, 0.7553], ["H", "4a", 0.2885, 0.1014, 0.2865], ["H", "4a", 0.3631, 0.2854, 0.1394], ["H", "4a", 0.4637, 0.1391, 0.4286], ["H", "4a", 0.4603, 0.034, 0.2895], ["H", "4a", 0.4369, 0.1244, 0.2082], ["H", "4a", 0.4851, 0.4031, 0.2563], ["H", "4a", 0.5266, 0.3446, 0.1003], ["Br", "4a", 0.0072, 0.0649, 0.1606], ["Br", "4a", 0.0376, 0.0015, 0.9226], ["Br", "4a", 0.1749, 0.4554, 0.5852], ["Br", "4a", 0.4023, 0.0322, 0.0181], ["Br", "4a", 0.4946, 0.2143, 0.5912]], "relaxed_in": "r²SCAN+rVV10", "starting_structure": "a measured one from the Crystallography Open Database"}, "values": {"electron_mass_mₑ": 6.3, "electron_masses_by_direction_mₑ": {"at 2° from c": 2.2, "along b": "over 50", "at 2° from the normal to the bc plane": "over 50"}, "electron_density_of_states_mass_mₑ": 9.4, "effective_density_of_conduction_states_at_300_K_per_cm3": 7.3e+20, "conduction_bottom_at": "zone-boundary point k = (0, 1, 0)", "distance_to_the_next_conduction_band_eV": 0.0, "hole_mass_mₑ": 12, "hole_masses_by_direction_mₑ": {"at 14° from c": 7.1, "at 14° from the normal to the bc plane": 15, "along b": 21}, "hole_density_of_states_mass_mₑ": 8.0, "effective_density_of_valence_states_at_300_K_per_cm3": 5.7e+20, "valence_top_at": "Γ", "distance_to_the_next_valence_band_eV": 0.0}, "ground_state": {"method": "r²SCAN+rVV10", "program": "dft", "energy_above_hull_meV_per_atom": 33, "magnetic_order": "none"}, "notes_on_the_results": {"notes": ["Electrons, whose edge lies at the zone-boundary point k = (0, 1, 0): 2.24 mₑ at 2° from c, 51 along b and 150 at 2° from the normal to the bc plane, with a harmonic mean of 6.34. Their density-of-states mass, with all bands and valleys, is 9.42 mₑ. At the edge's own wavevector, the next band lies 0.22 eV higher. Among the states within 0.1 eV of the edge, that vertical distance falls to zero.", "The remaining notes are on the crystal's structure and ground state.", "In our tests on crystals of molecules, so narrow a gap in r²SCAN+rVV10 was typically 25 to 40% narrower than HSE06's."], "on_the_method": {"known_error": "We have no test on crystals of molecules or on bands as narrow as its electrons' and holes', whose masses depend strongly on the functional, and whose real carriers often hop as small polarons."}}, "run_times": {"this_property": ["r²SCAN+rVV10 single point with band energies, 6 runs (74 atoms, 12 k-points): from 14 s (bands at 1 k-point) to 14 min (bands at 320 k-points) on 16 vCPUs, summing to 27 min.", "BoltzTraP2, band interpolation and Boltzmann transport (74 atoms, 11 bands, 408 irreducible k-points): 3 s on 4 vCPUs (AMD EPYC).", "Together these used 7.2 vCPU-hours."]}}